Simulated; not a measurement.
{"formula": "La4SiSeS2", "space_group": "P2/m", "property": "Bader charges", "method": {"name": "r²SCAN+rVV10, with Bader's analysis of the density", "program": "our DFT code", "known_error": "In our tests on over 100 crystals, our DFT code's and VASP's mean charges of an element differed by 0.01 e in the median, and by about 0.3 e at most, in perchlorates, where our DFT code's match a calculation with all the electrons."}, "notes": ["A Bader charge is not an oxidation state: in a salt it's usually smaller, and in an alloy it also counts how the atoms share the space.", "Our own script averages the atoms' charges, and gives any maximum of the density on a bond between two like atoms of a non-metal or metalloid to those atoms.", "Electrons between the atoms, as in an electride, count as an atom's unless the density has a maximum there."], "structure": {"cell": {"a": 7.338, "b": 4.266, "c": 7.409, "beta": 109.49}, "sites": [["La", "2m", 0.2555, 0, 0.759], ["La", "2n", 0.2522, 0.5, 0.2457], ["Si", "1a", 0, 0, 0], ["Se", "1f", 0, 0.5, 0.5], ["S", "1e", 0.5, 0.5, 0], ["S", "1g", 0.5, 0, 0.5]], "relaxed_in": "r²SCAN+rVV10", "starting_structure": "a calculated one from the Alexandria database"}, "values": {"mean_charges_e": {"La": 1.59, "Si": -1.9, "Se": -1.44, "S": -1.5}, "mean_basin_volumes_Å3": {"La": 23.1, "Si": 34.6, "Se": 32.5, "S": 29.4}}, "ground_state": {"method": "r²SCAN+rVV10", "program": "our DFT code", "energy_above_hull_meV_per_atom": 16, "magnetic_order": "none"}, "run_times": {"this_property": ["Our DFT code, r²SCAN+rVV10 single point with Bader charges (8 atoms, 384 k-points): 15 s on 16 vCPUs (AMD EPYC)."]}}